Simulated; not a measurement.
{"material": "amorphous Ti₀.₆Ta₀.₄O₂.₂ on GaN", "family": "amorphous insulators on GaN and silicon carbide", "design": {"channel": "GaN", "host": "Ti", "guest": "Ta", "share": 0.4, "nitrogen": 0}, "what": "one periodic stack of amorphous Ti₀.₆Ta₀.₄O₂.₂ and GaN(0001), with two interfaces", "formula": "Ga120Ta14Ti21H18N120O86", "method": "Quenched from the melt with the learned potential PET-MAD, and partly relaxed in r²SCAN with the channel's inner planes held. The barriers use this stack's line-up, HSE06 edges for the channel, and dielectric-dependent PBE0 edges for the vibrating glass. The channel is two mirrored halves, whose backs are capped with hydrogen and face each other across a gap.", "check_against_measurements": {"summary": "Barriers for holes were compared with 18 photoemission values from three groups, mostly of simple oxides on GaN. A change of insulator within one group's values was 0.63 eV off, against 1.03 eV for predicting no change, but among the metal oxides alone it was hardly better than predicting no change. Barriers for electrons failed the same check (1.6 eV off, no better than no change), and oxynitrides, the interface's own dipole and the other properties are unchecked.", "properties": {"barrier for holes": {"bar": "missed, with an error in a change of 0.63 eV, where 0.5 was allowed and predicting no change gives 1.03", "least_change_taken_as_resolved": "0.65 eV"}}, "failed": {"barrier for electrons": "an error in a change of 1.63 eV, against a bar of 0.50 and 1.60 for predicting no change"}}, "known_limit": "Against 12 measured cases on GaN and SiC, ten of this method's conduction edges were within about 0.8 eV, as often high as low. MgO's was about 3 eV too low, and that of an oxide of Al and Ti 1.5 eV too high. So a change in the barrier for electrons between insulators was no better than predicting none.", "caveats": ["By our own rule, a cell is partly crystallised if its cations' strongest Bragg peak is over half a perfect crystal's. Glassy ones have 0.15 to 0.4 of it, and some lie between.", "The hybrid's gaps of these glasses can miss those of real films by about 2 eV either way. Silica's is 9.9 eV against a measured 8.9 (Afanas'ev and Stesmans, 2000), and MgO's barriers on GaN are 2.3 eV for holes and 0.1 for electrons, against a measured 1.2 and 2.8 (Supardan and colleagues, 2019)."], "against_photoemission": "This very pair wasn't compared. In the check's TiO₂ on GaN, the insulator's conduction edge over the channel's valence edge is 0.53 eV above one group's measured value, and the barrier for holes is 0.34 eV above one group's measured value. This design may miss by another amount.", "quench_ps": 13.8, "partly_crystallised": false, "strongest_bragg_peak_of_the_cations": 0.212, "barriers_ev": {"electrons": 0.897, "holes": 0.928}, "r2scan_gap_at_one_k_point_ev": 2.423, "largest_force_left_ev_angstrom": 0.783, "structure_from_learned_potential": {"lattice_angstrom": [[9.567, 5.524, 0.0], [-9.567, 5.524, 0.0], [0.0, 0.0, 48.158]], "sites_fractional": [["Ga", 0.9993, 0.4984, 0.5822], ["Ga", 0.1672, 0.8316, 0.5812], ["Ga", 0.0023, 0.0019, 0.5825], ["Ga", 0.1693, 0.3325, 0.5821], ["Ga", 0.3357, 0.6622, 0.5841], ["Ga", 0.3357, 0.1656, 0.5813], ["Ga", 0.5011, 0.4978, 0.5813], ["Ga", 0.6685, 0.8329, 0.5842], ["Ga", 0.499, 0.9978, 0.5844], ["Ga", 0.6675, 0.3366, 0.5804], ["Ga", 0.8361, 0.6682, 0.5835], ["Ga", 0.83, 0.1699, 0.5834], ["N", 0.1693, 0.663, 0.5697], ["N", 0.3339, 0.9971, 0.5693], ["N", 0.168, 0.1652, 0.5692], ["N", 0.335, 0.4984, 0.5682], ["N", 0.5018, 0.8316, 0.5707], ["N", 0.5, 0.3326, 0.5675], ["N", 0.6692, 0.667, 0.57], ["N", 0.8335, 0.0034, 0.5706], ["N", 0.6624, 0.1652, 0.5692], ["N", 0.8367, 0.504, 0.5686], ["N", 0.0007, 0.8346, 0.569], ["N", 0.0006, 0.3323, 0.5699], ["Ga", 0.1675, 0.6657, 0.529], ["Ga", 0.334, 0.9996, 0.5288], ["Ga", 0.1668, 0.1664, 0.5287], ["Ga", 0.3336, 0.5001, 0.5285], ["Ga", 0.5002, 0.8329, 0.5297], ["Ga", 0.4999, 0.3334, 0.5279], ["Ga", 0.6673, 0.6669, 0.5291], ["Ga", 0.8331, 0.0005, 0.5294], ["Ga", 0.6656, 0.1658, 0.5288], ["Ga", 0.8341, 0.5012, 0.5284], ["Ga", 0.9998, 0.8334, 0.5287], ["Ga", 0.0, 0.3331, 0.529], ["N", 0.0, 0.5, 0.5154], ["N", 0.1667, 0.8333, 0.5154], ["N", 0.0, 0.0, 0.5154], ["N", 0.1667, 0.3333, 0.5154], ["N", 0.3333, 0.6667, 0.5154], ["N", 0.3333, 0.1667, 0.5154], ["N", 0.5, 0.5, 0.5154], ["N", 0.6667, 0.8333, 0.5154], ["N", 0.5, 0.0, 0.5154], ["N", 0.6667, 0.3333, 0.5154], ["N", 0.8333, 0.6667, 0.5154], ["N", 0.8333, 0.1667, 0.5154], ["Ga", 0.0, 0.5, 0.4748], ["Ga", 0.1667, 0.8333, 0.4748], ["Ga", 0.0, 0.0, 0.4748], ["Ga", 0.1667, 0.3333, 0.4748], ["Ga", 0.3333, 0.6667, 0.4748], ["Ga", 0.3333, 0.1667, 0.4748], ["Ga", 0.5, 0.5, 0.4748], ["Ga", 0.6667, 0.8333, 0.4748], ["Ga", 0.5, 0.0, 0.4748], ["Ga", 0.6667, 0.3333, 0.4748], ["Ga", 0.8333, 0.6667, 0.4748], ["Ga", 0.8333, 0.1667, 0.4748], ["N", 0.1667, 0.6667, 0.4615], ["N", 0.3333, 1.0, 0.4615], ["N", 0.1667, 0.1667, 0.4615], ["N", 0.3333, 0.5, 0.4615], ["N", 0.5, 0.8333, 0.4615], ["N", 0.5, 0.3333, 0.4615], ["N", 0.6667, 0.6667, 0.4615], ["N", 0.8333, 1.0, 0.4615], ["N", 0.6667, 0.1667, 0.4615], ["N", 0.8333, 0.5, 0.4615], ["N", 0.0, 0.8333, 0.4615], ["N", 1.0, 0.3333, 0.4615], ["Ga", 0.1667, 0.6667, 0.4208], ["Ga", 0.3333, 1.0, 0.4208], ["Ga", 0.1667, 0.1667, 0.4208], ["Ga", 0.3333, 0.5, 0.4208], ["Ga", 0.5, 0.8333, 0.4208], ["Ga", 0.5, 0.3333, 0.4208], ["Ga", 0.6667, 0.6667, 0.4208], ["Ga", 0.8333, 1.0, 0.4208], ["Ga", 0.6667, 0.1667, 0.4208], ["Ga", 0.8333, 0.5, 0.4208], ["Ga", 0.0, 0.8333, 0.4208], ["Ga", 1.0, 0.3333, 0.4208], ["N", 0.0, 0.5, 0.4075], ["N", 0.1667, 0.8333, 0.4075], ["N", 0.0, 0.0, 0.4075], ["N", 0.1667, 0.3333, 0.4075], ["N", 0.3333, 0.6667, 0.4075], ["N", 0.3333, 0.1667, 0.4075], ["N", 0.5, 0.5, 0.4075], ["N", 0.6667, 0.8333, 0.4075], ["N", 0.5, 0.0, 0.4075], ["N", 0.6667, 0.3333, 0.4075], ["N", 0.8333, 0.6667, 0.4075], ["N", 0.8333, 0.1667, 0.4075], ["Ga", 0.0, 0.5, 0.3669], ["Ga", 0.1667, 0.8333, 0.3669], ["Ga", 0.0, 0.0, 0.3669], ["Ga", 0.1667, 0.3333, 0.3669], ["Ga", 0.3333, 0.6667, 0.3669], ["Ga", 0.3333, 0.1667, 0.3669], ["Ga", 0.5, 0.5, 0.3669], ["Ga", 0.6667, 0.8333, 0.3669], ["Ga", 0.5, 0.0, 0.3669], ["Ga", 0.6667, 0.3333, 0.3669], ["Ga", 0.8333, 0.6667, 0.3669], ["Ga", 0.8333, 0.1667, 0.3669], ["N", 0.1667, 0.6667, 0.3536], ["N", 0.3333, 1.0, 0.3536], ["N", 0.1667, 0.1667, 0.3536], ["N", 0.3333, 0.5, 0.3536], ["N", 0.5, 0.8333, 0.3536], ["N", 0.5, 0.3333, 0.3536], ["N", 0.6667, 0.6667, 0.3536], ["N", 0.8333, 1.0, 0.3536], ["N", 0.6667, 0.1667, 0.3536], ["N", 0.8333, 0.5, 0.3536], ["N", 0.0, 0.8333, 0.3536], ["N", 1.0, 0.3333, 0.3536], ["H", 0.3333, 1.0, 0.3324], ["H", 0.1667, 0.1667, 0.3324], ["H", 0.3333, 0.5, 0.3324], ["H", 0.5, 0.8333, 0.3324], ["H", 0.6667, 0.6667, 0.3324], ["H", 0.6667, 0.1667, 0.3324], ["H", 0.8333, 0.5, 0.3324], ["H", 0.0, 0.8333, 0.3324], ["H", 1.0, 0.3333, 0.3324], ["Ga", 0.999, 0.4987, 0.9981], ["Ga", 0.1645, 0.8315, 0.0004], ["Ga", 0.9988, 0.0013, 0.9994], ["Ga", 0.1675, 0.3357, 0.0007], ["Ga", 0.3346, 0.6676, 0.0012], ["Ga", 0.3318, 0.1652, 0.0002], ["Ga", 0.5014, 0.5004, 0.0006], ["Ga", 0.6657, 0.8381, 0.0004], ["Ga", 0.4963, 0.0019, 0.0001], ["Ga", 0.6648, 0.3324, 0.9985], ["Ga", 0.8309, 0.6665, 0.002], ["Ga", 0.8315, 0.1704, 0.002], ["N", 0.165, 0.6641, 0.0128], ["N", 0.3273, 0.9982, 0.0137], ["N", 0.1656, 0.167, 0.0135], ["N", 0.3351, 0.4995, 0.0138], ["N", 0.4991, 0.8377, 0.0139], ["N", 0.4992, 0.3327, 0.0127], ["N", 0.666, 0.6693, 0.0138], ["N", 0.8336, 0.003, 0.0129], ["N", 0.6618, 0.1676, 0.0139], ["N", 0.8324, 0.4983, 0.0129], ["N", 0.9979, 0.8346, 0.0132], ["N", 0.0023, 0.3373, 0.0135], ["Ga", 0.166, 0.6658, 0.0536], ["Ga", 0.3326, 0.9997, 0.054], ["Ga", 0.1666, 0.1666, 0.0538], ["Ga", 0.3337, 0.4996, 0.0541], ["Ga", 0.5001, 0.8344, 0.054], ["Ga", 0.5003, 0.3331, 0.0536], ["Ga", 0.6664, 0.667, 0.0542], ["Ga", 0.8337, 0.0003, 0.0538], ["Ga", 0.6654, 0.1669, 0.054], ["Ga", 0.8333, 0.4988, 0.0535], ["Ga", 0.0002, 0.8341, 0.0539], ["Ga", 0.001, 0.3347, 0.0539], ["N", 0.0, 0.5, 0.0672], ["N", 0.1667, 0.8333, 0.0672], ["N", 0.0, 0.0, 0.0672], ["N", 0.1667, 0.3333, 0.0672], ["N", 0.3333, 0.6667, 0.0672], ["N", 0.3333, 0.1667, 0.0672], ["N", 0.5, 0.5, 0.0672], ["N", 0.6667, 0.8333, 0.0672], ["N", 0.5, 0.0, 0.0672], ["N", 0.6667, 0.3333, 0.0672], ["N", 0.8333, 0.6667, 0.0672], ["N", 0.8333, 0.1667, 0.0672], ["Ga", 0.0, 0.5, 0.1079], ["Ga", 0.1667, 0.8333, 0.1079], ["Ga", 0.0, 0.0, 0.1079], ["Ga", 0.1667, 0.3333, 0.1079], ["Ga", 0.3333, 0.6667, 0.1079], ["Ga", 0.3333, 0.1667, 0.1079], ["Ga", 0.5, 0.5, 0.1079], ["Ga", 0.6667, 0.8333, 0.1079], ["Ga", 0.5, 0.0, 0.1079], ["Ga", 0.6667, 0.3333, 0.1079], ["Ga", 0.8333, 0.6667, 0.1079], ["Ga", 0.8333, 0.1667, 0.1079], ["N", 0.1667, 0.6667, 0.1212], ["N", 0.3333, 1.0, 0.1212], ["N", 0.1667, 0.1667, 0.1212], ["N", 0.3333, 0.5, 0.1212], ["N", 0.5, 0.8333, 0.1212], ["N", 0.5, 0.3333, 0.1212], ["N", 0.6667, 0.6667, 0.1212], ["N", 0.8333, 1.0, 0.1212], ["N", 0.6667, 0.1667, 0.1212], ["N", 0.8333, 0.5, 0.1212], ["N", 0.0, 0.8333, 0.1212], ["N", 1.0, 0.3333, 0.1212], ["Ga", 0.1667, 0.6667, 0.1618], ["Ga", 0.3333, 1.0, 0.1618], ["Ga", 0.1667, 0.1667, 0.1618], ["Ga", 0.3333, 0.5, 0.1618], ["Ga", 0.5, 0.8333, 0.1618], ["Ga", 0.5, 0.3333, 0.1618], ["Ga", 0.6667, 0.6667, 0.1618], ["Ga", 0.8333, 1.0, 0.1618], ["Ga", 0.6667, 0.1667, 0.1618], ["Ga", 0.8333, 0.5, 0.1618], ["Ga", 0.0, 0.8333, 0.1618], ["Ga", 1.0, 0.3333, 0.1618], ["N", 0.0, 0.5, 0.1751], ["N", 0.1667, 0.8333, 0.1751], ["N", 0.0, 0.0, 0.1751], ["N", 0.1667, 0.3333, 0.1751], ["N", 0.3333, 0.6667, 0.1751], ["N", 0.3333, 0.1667, 0.1751], ["N", 0.5, 0.5, 0.1751], ["N", 0.6667, 0.8333, 0.1751], ["N", 0.5, 0.0, 0.1751], ["N", 0.6667, 0.3333, 0.1751], ["N", 0.8333, 0.6667, 0.1751], ["N", 0.8333, 0.1667, 0.1751], ["Ga", 0.0, 0.5, 0.2157], ["Ga", 0.1667, 0.8333, 0.2157], ["Ga", 0.0, 0.0, 0.2157], ["Ga", 0.1667, 0.3333, 0.2157], ["Ga", 0.3333, 0.6667, 0.2157], ["Ga", 0.3333, 0.1667, 0.2157], ["Ga", 0.5, 0.5, 0.2157], ["Ga", 0.6667, 0.8333, 0.2157], ["Ga", 0.5, 0.0, 0.2157], ["Ga", 0.6667, 0.3333, 0.2157], ["Ga", 0.8333, 0.6667, 0.2157], ["Ga", 0.8333, 0.1667, 0.2157], ["N", 0.1667, 0.6667, 0.229], ["N", 0.3333, 1.0, 0.229], ["N", 0.1667, 0.1667, 0.229], ["N", 0.3333, 0.5, 0.229], ["N", 0.5, 0.8333, 0.229], ["N", 0.5, 0.3333, 0.229], ["N", 0.6667, 0.6667, 0.229], ["N", 0.8333, 1.0, 0.229], ["N", 0.6667, 0.1667, 0.229], ["N", 0.8333, 0.5, 0.229], ["N", 0.0, 0.8333, 0.229], ["N", 1.0, 0.3333, 0.229], ["H", 0.3333, 1.0, 0.2502], ["H", 0.1667, 0.1667, 0.2502], ["H", 0.3333, 0.5, 0.2502], ["H", 0.5, 0.8333, 0.2502], ["H", 0.6667, 0.6667, 0.2502], ["H", 0.6667, 0.1667, 0.2502], ["H", 0.8333, 0.5, 0.2502], ["H", 0.0, 0.8333, 0.2502], ["H", 1.0, 0.3333, 0.2502], ["O", 0.5762, 0.581, 0.7625], ["O", 0.1474, 0.7946, 0.6185], ["Ti", 0.6362, 0.8334, 0.6866], ["O", 0.3874, 0.8522, 0.8099], ["O", 0.8849, 0.9543, 0.7644], ["O", 0.3718, 0.1734, 0.6188], ["Ti", 0.5506, 0.0105, 0.8014], ["O", 0.7103, 0.6705, 0.916], ["O", 0.1438, 0.6483, 0.6659], ["O", 0.6514, 0.8404, 0.7231], ["Ti", 0.2645, 0.621, 0.6882], ["O", 0.4952, 0.9783, 0.6222], ["O", 0.6623, 0.3534, 0.9597], ["O", 0.9849, 0.7844, 0.9117], ["Ti", 0.8705, 0.1479, 0.6878], ["Ti", 0.5392, 0.3232, 0.8148], ["Ta", 0.8445, 0.8194, 0.8925], ["Ta", 0.815, 0.6227, 0.6964], ["O", 0.3189, 0.1712, 0.9614], ["O", 0.4001, 0.3472, 0.6651], ["O", 0.9631, 0.4956, 0.6211], ["O", 0.3617, 0.6547, 0.9644], ["O", 0.7935, 0.1858, 0.8643], ["O", 0.9067, 0.2598, 0.9138], ["O", 0.2438, 0.1298, 0.8497], ["O", 0.3269, 0.4042, 0.8697], ["Ta", 0.8592, 0.8578, 0.6429], ["O", 0.2023, 0.1967, 0.9066], ["Ti", 0.6079, 0.8298, 0.8458], ["O", 0.1777, 0.5353, 0.7203], ["O", 0.4262, 0.3895, 0.8035], ["O", 0.0781, 0.9354, 0.7989], ["O", 0.2199, 0.6057, 0.883], ["O", 0.0168, 0.0205, 0.9608], ["Ti", 0.4992, 0.3128, 0.6378], ["O", 0.7065, 0.8301, 0.6221], ["O", 0.3724, 0.8683, 0.915], ["O", 0.009, 0.8155, 0.6688], ["O", 0.9543, 0.4834, 0.7566], ["O", 0.8938, 0.6716, 0.7785], ["O", 0.0522, 0.2152, 0.6912], ["Ti", 0.9835, 0.8615, 0.7631], ["O", 0.7016, 0.4791, 0.7208], ["Ti", 0.8269, 0.3192, 0.9387], ["Ta", 0.0188, 0.664, 0.6422], ["Ta", 0.3711, 0.252, 0.8803], ["O", 0.5791, 0.7153, 0.8122], ["O", 0.8599, 0.3129, 0.8072], ["O", 0.0582, 0.3542, 0.8482], ["O", 0.807, 0.2095, 0.6199], ["Ti", 0.4594, 0.0434, 0.9274], ["O", 0.1083, 0.9131, 0.7355], ["O", 0.9689, 0.0939, 0.8283], ["O", 0.3463, 0.6245, 0.621], ["Ti", 0.5128, 0.6788, 0.9474], ["O", 0.1719, 0.3263, 0.9621], ["O", 0.8219, 0.4943, 0.9197], ["O", 0.8367, 0.5278, 0.6655], ["Ta", 0.17, 0.1761, 0.9447], ["O", 0.1285, 0.7941, 0.9628], ["O", 0.6767, 0.0025, 0.8252], ["O", 0.6527, 0.832, 0.9624], ["O", 0.5192, 0.3162, 0.8526], ["Ti", 0.5031, 0.0261, 0.6575], ["O", 0.8668, 0.6997, 0.6225], ["Ta", 0.9075, 0.4943, 0.7922], ["Ti", 0.2561, 0.6879, 0.7951], ["O", 0.8235, 0.2162, 0.9662], ["O", 0.9795, 0.5003, 0.9585], ["O", 0.4702, 0.0256, 0.9637], ["O", 0.4664, 0.6688, 0.9112], ["O", 0.6334, 0.9998, 0.6777], ["O", 0.4898, 0.4711, 0.6196], ["O", 0.316, 0.345, 0.7252], ["Ti", 0.1146, 0.6421, 0.735], ["O", 0.2551, 0.7909, 0.713], ["O", 0.719, 0.7734, 0.8622], ["O", 0.7237, 0.7101, 0.6768], ["O", 0.8326, 0.6555, 0.9628], ["O", 0.2538, 0.4602, 0.6736], ["O", 0.2138, 0.0848, 0.6948], ["Ti", 0.7636, 0.0989, 0.8968], ["O", 0.997, 0.9936, 0.6211], ["O", 0.8276, 0.1268, 0.7247], ["O", 0.826, 0.7324, 0.7336], ["O", 0.6746, 0.3777, 0.6178], ["Ta", 0.4522, 0.5698, 0.7912], ["O", 0.0712, 0.5958, 0.8126], ["Ti", 0.7298, 0.5763, 0.7546], ["O", 0.6505, 0.144, 0.9189], ["Ta", 0.9792, 0.6699, 0.9413], ["O", 0.1897, 0.3355, 0.6199], ["O", 0.9981, 0.6743, 0.7105], ["O", 0.5348, 0.5246, 0.9612], ["Ta", 0.2433, 0.4982, 0.8555], ["O", 0.8411, 0.9702, 0.6718], ["Ta", 0.1687, 0.8945, 0.697], ["Ti", 0.3324, 0.4724, 0.6375], ["O", 0.5934, 0.9206, 0.8796], ["O", 0.4281, 0.6985, 0.8545], ["O", 0.3281, 0.9557, 0.6726], ["Ta", 0.2476, 0.2746, 0.6929], ["O", 0.6249, 0.002, 0.7689], ["O", 0.7048, 0.4421, 0.7948], ["O", 0.8597, 0.2929, 0.6734], ["O", 0.5896, 0.2207, 0.6578], ["Ta", 0.0724, 0.0069, 0.8335], ["Ti", 0.7508, 0.9813, 0.7477], ["Ti", 0.4053, 0.7594, 0.8911], ["O", 0.2829, 0.5365, 0.8161], ["Ta", 0.6517, 0.4873, 0.9334], ["O", 0.182, 0.738, 0.7672], ["Ti", 0.792, 0.3289, 0.642], ["Ti", 0.8958, 0.2156, 0.8337], ["O", 0.4534, 0.723, 0.6807], ["O", 0.8486, 0.9811, 0.9029], ["O", 0.9838, 0.8763, 0.8612], ["O", 0.3899, 0.1178, 0.9006], ["O", 0.3575, 0.6405, 0.7703], ["O", 0.5132, 0.3847, 0.9087], ["O", 0.5132, 0.1542, 0.8047]]}, "structure_after_r2scan": {"lattice_angstrom": [[9.567, 5.524, 0.0], [-9.567, 5.524, 0.0], [0.0, 0.0, 48.158]], "sites_fractional": [["Ga", 0.9992, 0.4979, 0.5819], ["Ga", 0.1671, 0.8312, 0.5808], ["Ga", 0.0022, 0.0017, 0.5821], ["Ga", 0.1688, 0.3319, 0.5822], ["Ga", 0.3357, 0.6618, 0.5839], ["Ga", 0.3352, 0.1645, 0.5813], ["Ga", 0.5004, 0.4965, 0.5818], ["Ga", 0.6685, 0.8324, 0.5835], ["Ga", 0.499, 0.9972, 0.5847], ["Ga", 0.667, 0.3361, 0.5803], ["Ga", 0.8361, 0.668, 0.5831], ["Ga", 0.83, 0.1694, 0.5835], ["N", 0.1691, 0.6624, 0.5695], ["N", 0.3345, 0.9967, 0.5693], ["N", 0.1684, 0.1653, 0.5692], ["N", 0.3351, 0.4977, 0.5684], ["N", 0.5015, 0.8316, 0.5707], ["N", 0.4994, 0.3318, 0.5677], ["N", 0.6684, 0.6656, 0.57], ["N", 0.8335, 0.0033, 0.5703], ["N", 0.6623, 0.1648, 0.5693], ["N", 0.8363, 0.5034, 0.5685], ["N", 0.0008, 0.8345, 0.5688], ["N", 0.0004, 0.332, 0.5698], ["Ga", 0.1675, 0.6656, 0.5289], ["Ga", 0.3343, 0.9997, 0.5288], ["Ga", 0.167, 0.1666, 0.5287], ["Ga", 0.3337, 0.5, 0.5286], ["Ga", 0.5002, 0.8331, 0.5297], ["Ga", 0.4998, 0.3334, 0.528], ["Ga", 0.6671, 0.6665, 0.5291], ["Ga", 0.8331, 0.0006, 0.5293], ["Ga", 0.6655, 0.1657, 0.529], ["Ga", 0.834, 0.5012, 0.5284], ["Ga", 0.9998, 0.8334, 0.5286], ["Ga", 0.0001, 0.333, 0.529], ["N", 0.0, 0.5, 0.5154], ["N", 0.1667, 0.8333, 0.5154], ["N", 0.0, 0.0, 0.5154], ["N", 0.1667, 0.3333, 0.5154], ["N", 0.3333, 0.6667, 0.5154], ["N", 0.3333, 0.1667, 0.5154], ["N", 0.5, 0.5, 0.5154], ["N", 0.6667, 0.8333, 0.5154], ["N", 0.5, 0.0, 0.5154], ["N", 0.6667, 0.3333, 0.5154], ["N", 0.8333, 0.6667, 0.5154], ["N", 0.8333, 0.1667, 0.5154], ["Ga", 0.0, 0.5, 0.4748], ["Ga", 0.1667, 0.8333, 0.4748], ["Ga", 0.0, 0.0, 0.4748], ["Ga", 0.1667, 0.3333, 0.4748], ["Ga", 0.3333, 0.6667, 0.4748], ["Ga", 0.3333, 0.1667, 0.4748], ["Ga", 0.5, 0.5, 0.4748], ["Ga", 0.6667, 0.8333, 0.4748], ["Ga", 0.5, 0.0, 0.4748], ["Ga", 0.6667, 0.3333, 0.4748], ["Ga", 0.8333, 0.6667, 0.4748], ["Ga", 0.8333, 0.1667, 0.4748], ["N", 0.1667, 0.6667, 0.4615], ["N", 0.3333, 1.0, 0.4615], ["N", 0.1667, 0.1667, 0.4615], ["N", 0.3333, 0.5, 0.4615], ["N", 0.5, 0.8333, 0.4615], ["N", 0.5, 0.3333, 0.4615], ["N", 0.6667, 0.6667, 0.4615], ["N", 0.8333, 1.0, 0.4615], ["N", 0.6667, 0.1667, 0.4615], ["N", 0.8333, 0.5, 0.4615], ["N", 0.0, 0.8333, 0.4615], ["N", 1.0, 0.3333, 0.4615], ["Ga", 0.1667, 0.6667, 0.4208], ["Ga", 0.3333, 1.0, 0.4208], ["Ga", 0.1667, 0.1667, 0.4208], ["Ga", 0.3333, 0.5, 0.4208], ["Ga", 0.5, 0.8333, 0.4208], ["Ga", 0.5, 0.3333, 0.4208], ["Ga", 0.6667, 0.6667, 0.4208], ["Ga", 0.8333, 1.0, 0.4208], ["Ga", 0.6667, 0.1667, 0.4208], ["Ga", 0.8333, 0.5, 0.4208], ["Ga", 0.0, 0.8333, 0.4208], ["Ga", 1.0, 0.3333, 0.4208], ["N", 0.0, 0.5, 0.4075], ["N", 0.1667, 0.8333, 0.4075], ["N", 0.0, 0.0, 0.4075], ["N", 0.1667, 0.3333, 0.4075], ["N", 0.3333, 0.6667, 0.4075], ["N", 0.3333, 0.1667, 0.4075], ["N", 0.5, 0.5, 0.4075], ["N", 0.6667, 0.8333, 0.4075], ["N", 0.5, 0.0, 0.4075], ["N", 0.6667, 0.3333, 0.4075], ["N", 0.8333, 0.6667, 0.4075], ["N", 0.8333, 0.1667, 0.4075], ["Ga", 0.0, 0.5, 0.3669], ["Ga", 0.1667, 0.8333, 0.3669], ["Ga", 0.0, 0.0, 0.3669], ["Ga", 0.1667, 0.3333, 0.3669], ["Ga", 0.3333, 0.6667, 0.3669], ["Ga", 0.3333, 0.1667, 0.3669], ["Ga", 0.5, 0.5, 0.3669], ["Ga", 0.6667, 0.8333, 0.3669], ["Ga", 0.5, 0.0, 0.3669], ["Ga", 0.6667, 0.3333, 0.3669], ["Ga", 0.8333, 0.6667, 0.3669], ["Ga", 0.8333, 0.1667, 0.3669], ["N", 0.1667, 0.6667, 0.3536], ["N", 0.3333, 1.0, 0.3536], ["N", 0.1667, 0.1667, 0.3536], ["N", 0.3333, 0.5, 0.3536], ["N", 0.5, 0.8333, 0.3536], ["N", 0.5, 0.3333, 0.3536], ["N", 0.6667, 0.6667, 0.3536], ["N", 0.8333, 1.0, 0.3536], ["N", 0.6667, 0.1667, 0.3536], ["N", 0.8333, 0.5, 0.3536], ["N", 0.0, 0.8333, 0.3536], ["N", 1.0, 0.3333, 0.3536], ["H", 0.3333, 1.0, 0.3324], ["H", 0.1667, 0.1667, 0.3324], ["H", 0.3333, 0.5, 0.3324], ["H", 0.5, 0.8333, 0.3324], ["H", 0.6667, 0.6667, 0.3324], ["H", 0.6667, 0.1667, 0.3324], ["H", 0.8333, 0.5, 0.3324], ["H", 0.0, 0.8333, 0.3324], ["H", 1.0, 0.3333, 0.3324], ["Ga", 0.9997, 0.4988, 0.9983], ["Ga", 0.1655, 0.8318, 0.0002], ["Ga", 0.9993, 0.0016, 0.9994], ["Ga", 0.168, 0.3363, 0.0011], ["Ga", 0.3363, 0.6682, 0.0007], ["Ga", 0.3325, 0.1663, 0.0003], ["Ga", 0.5028, 0.5013, 0.0007], ["Ga", 0.6669, 0.8383, 0.0003], ["Ga", 0.4973, 0.0027, 0.0001], ["Ga", 0.6657, 0.3326, 0.9987], ["Ga", 0.8327, 0.6668, 0.0018], ["Ga", 0.8317, 0.1704, 0.0015], ["N", 0.1666, 0.6644, 0.0127], ["N", 0.3284, 0.9989, 0.0135], ["N", 0.1659, 0.1673, 0.0137], ["N", 0.3365, 0.5005, 0.0137], ["N", 0.5003, 0.8381, 0.0136], ["N", 0.5003, 0.3336, 0.0128], ["N", 0.6678, 0.6701, 0.0137], ["N", 0.8344, 0.0036, 0.0129], ["N", 0.6631, 0.1683, 0.0139], ["N", 0.8335, 0.4988, 0.013], ["N", 0.9993, 0.8352, 0.0131], ["N", 0.0022, 0.3371, 0.0135], ["Ga", 0.1663, 0.6658, 0.0535], ["Ga", 0.3327, 0.9998, 0.0539], ["Ga", 0.1666, 0.1666, 0.0539], ["Ga", 0.3339, 0.4999, 0.0541], ["Ga", 0.5001, 0.8344, 0.0539], ["Ga", 0.5003, 0.3333, 0.0536], ["Ga", 0.6668, 0.6673, 0.0541], ["Ga", 0.8337, 0.0004, 0.0537], ["Ga", 0.6656, 0.167, 0.054], ["Ga", 0.8335, 0.499, 0.0536], ["Ga", 0.0003, 0.8342, 0.0538], ["Ga", 0.0007, 0.3346, 0.0539], ["N", 0.0, 0.5, 0.0672], ["N", 0.1667, 0.8333, 0.0672], ["N", 0.0, 0.0, 0.0672], ["N", 0.1667, 0.3333, 0.0672], ["N", 0.3333, 0.6667, 0.0672], ["N", 0.3333, 0.1667, 0.0672], ["N", 0.5, 0.5, 0.0672], ["N", 0.6667, 0.8333, 0.0672], ["N", 0.5, 0.0, 0.0672], ["N", 0.6667, 0.3333, 0.0672], ["N", 0.8333, 0.6667, 0.0672], ["N", 0.8333, 0.1667, 0.0672], ["Ga", 0.0, 0.5, 0.1079], ["Ga", 0.1667, 0.8333, 0.1079], ["Ga", 0.0, 0.0, 0.1079], ["Ga", 0.1667, 0.3333, 0.1079], ["Ga", 0.3333, 0.6667, 0.1079], ["Ga", 0.3333, 0.1667, 0.1079], ["Ga", 0.5, 0.5, 0.1079], ["Ga", 0.6667, 0.8333, 0.1079], ["Ga", 0.5, 0.0, 0.1079], ["Ga", 0.6667, 0.3333, 0.1079], ["Ga", 0.8333, 0.6667, 0.1079], ["Ga", 0.8333, 0.1667, 0.1079], ["N", 0.1667, 0.6667, 0.1212], ["N", 0.3333, 1.0, 0.1212], ["N", 0.1667, 0.1667, 0.1212], ["N", 0.3333, 0.5, 0.1212], ["N", 0.5, 0.8333, 0.1212], ["N", 0.5, 0.3333, 0.1212], ["N", 0.6667, 0.6667, 0.1212], ["N", 0.8333, 1.0, 0.1212], ["N", 0.6667, 0.1667, 0.1212], ["N", 0.8333, 0.5, 0.1212], ["N", 0.0, 0.8333, 0.1212], ["N", 1.0, 0.3333, 0.1212], ["Ga", 0.1667, 0.6667, 0.1618], ["Ga", 0.3333, 1.0, 0.1618], ["Ga", 0.1667, 0.1667, 0.1618], ["Ga", 0.3333, 0.5, 0.1618], ["Ga", 0.5, 0.8333, 0.1618], ["Ga", 0.5, 0.3333, 0.1618], ["Ga", 0.6667, 0.6667, 0.1618], ["Ga", 0.8333, 1.0, 0.1618], ["Ga", 0.6667, 0.1667, 0.1618], ["Ga", 0.8333, 0.5, 0.1618], ["Ga", 0.0, 0.8333, 0.1618], ["Ga", 1.0, 0.3333, 0.1618], ["N", 0.0, 0.5, 0.1751], ["N", 0.1667, 0.8333, 0.1751], ["N", 0.0, 0.0, 0.1751], ["N", 0.1667, 0.3333, 0.1751], ["N", 0.3333, 0.6667, 0.1751], ["N", 0.3333, 0.1667, 0.1751], ["N", 0.5, 0.5, 0.1751], ["N", 0.6667, 0.8333, 0.1751], ["N", 0.5, 0.0, 0.1751], ["N", 0.6667, 0.3333, 0.1751], ["N", 0.8333, 0.6667, 0.1751], ["N", 0.8333, 0.1667, 0.1751], ["Ga", 0.0, 0.5, 0.2157], ["Ga", 0.1667, 0.8333, 0.2157], ["Ga", 0.0, 0.0, 0.2157], ["Ga", 0.1667, 0.3333, 0.2157], ["Ga", 0.3333, 0.6667, 0.2157], ["Ga", 0.3333, 0.1667, 0.2157], ["Ga", 0.5, 0.5, 0.2157], ["Ga", 0.6667, 0.8333, 0.2157], ["Ga", 0.5, 0.0, 0.2157], ["Ga", 0.6667, 0.3333, 0.2157], ["Ga", 0.8333, 0.6667, 0.2157], ["Ga", 0.8333, 0.1667, 0.2157], ["N", 0.1667, 0.6667, 0.229], ["N", 0.3333, 1.0, 0.229], ["N", 0.1667, 0.1667, 0.229], ["N", 0.3333, 0.5, 0.229], ["N", 0.5, 0.8333, 0.229], ["N", 0.5, 0.3333, 0.229], ["N", 0.6667, 0.6667, 0.229], ["N", 0.8333, 1.0, 0.229], ["N", 0.6667, 0.1667, 0.229], ["N", 0.8333, 0.5, 0.229], ["N", 0.0, 0.8333, 0.229], ["N", 1.0, 0.3333, 0.229], ["H", 0.3333, 1.0, 0.2502], ["H", 0.1667, 0.1667, 0.2502], ["H", 0.3333, 0.5, 0.2502], ["H", 0.5, 0.8333, 0.2502], ["H", 0.6667, 0.6667, 0.2502], ["H", 0.6667, 0.1667, 0.2502], ["H", 0.8333, 0.5, 0.2502], ["H", 0.0, 0.8333, 0.2502], ["H", 1.0, 0.3333, 0.2502], ["O", 0.6085, 0.5592, 0.7658], ["O", 0.149, 0.7947, 0.618], ["Ti", 0.6363, 0.8309, 0.6867], ["O", 0.3969, 0.8547, 0.8048], ["O", 0.8979, 0.9594, 0.7639], ["O", 0.3659, 0.1696, 0.619], ["Ti", 0.5636, 0.0172, 0.8002], ["O", 0.7175, 0.6709, 0.9165], ["O", 0.1481, 0.6456, 0.6647], ["O", 0.6595, 0.842, 0.7233], ["Ti", 0.2612, 0.6175, 0.6888], ["O", 0.4934, 0.978, 0.6227], ["O", 0.6646, 0.3521, 0.9601], ["O", 0.9895, 0.7799, 0.9112], ["Ti", 0.8673, 0.1456, 0.6864], ["Ti", 0.5791, 0.3359, 0.8231], ["Ta", 0.8511, 0.8204, 0.8925], ["Ta", 0.8127, 0.621, 0.6938], ["O", 0.3173, 0.174, 0.9618], ["O", 0.4003, 0.3364, 0.6664], ["O", 0.9628, 0.4944, 0.6206], ["O", 0.3659, 0.6575, 0.9638], ["O", 0.8049, 0.1903, 0.8627], ["O", 0.9125, 0.2619, 0.9134], ["O", 0.2504, 0.1376, 0.8518], ["O", 0.3446, 0.4172, 0.8698], ["Ta", 0.8579, 0.8577, 0.6417], ["O", 0.2026, 0.2088, 0.9072], ["Ti", 0.6192, 0.8336, 0.8451], ["O", 0.1453, 0.5047, 0.7182], ["O", 0.4689, 0.3993, 0.8095], ["O", 0.1013, 0.9521, 0.7997], ["O", 0.234, 0.6117, 0.8832], ["O", 0.0158, 0.0208, 0.9608], ["Ti", 0.4949, 0.3065, 0.6381], ["O", 0.7052, 0.8296, 0.6213], ["O", 0.3795, 0.8742, 0.9142], ["O", 0.0079, 0.8118, 0.6683], ["O", 0.8921, 0.4875, 0.7581], ["O", 0.9075, 0.6918, 0.7822], ["O", 0.0496, 0.2108, 0.6869], ["Ti", 0.9979, 0.8689, 0.7656], ["O", 0.7028, 0.4782, 0.7171], ["Ti", 0.8293, 0.3167, 0.9382], ["Ta", 0.0213, 0.6645, 0.6418], ["Ta", 0.3714, 0.2553, 0.8829], ["O", 0.6021, 0.7207, 0.8124], ["O", 0.9013, 0.3287, 0.8045], ["O", 0.0751, 0.3596, 0.8493], ["O", 0.8085, 0.2076, 0.62], ["Ti", 0.4665, 0.0478, 0.9273], ["O", 0.1206, 0.8987, 0.7375], ["O", 0.9773, 0.0982, 0.8284], ["O", 0.3462, 0.6249, 0.6209], ["Ti", 0.5175, 0.6809, 0.947], ["O", 0.1713, 0.3284, 0.9626], ["O", 0.8245, 0.4913, 0.9198], ["O", 0.8362, 0.5252, 0.6634], ["Ta", 0.1683, 0.1785, 0.9453], ["O", 0.1318, 0.7948, 0.9626], ["O", 0.6812, 0.9999, 0.8243], ["O", 0.6572, 0.8323, 0.9623], ["O", 0.53, 0.3042, 0.859], ["Ti", 0.5026, 0.023, 0.6582], ["O", 0.8681, 0.7004, 0.6219], ["Ta", 0.9342, 0.5161, 0.7975], ["Ti", 0.2807, 0.6757, 0.7939], ["O", 0.824, 0.2099, 0.9654], ["O", 0.9823, 0.498, 0.9589], ["O", 0.4769, 0.0275, 0.9635], ["O", 0.4821, 0.6806, 0.9103], ["O", 0.6366, 0.0005, 0.6777], ["O", 0.486, 0.4667, 0.62], ["O", 0.2971, 0.3288, 0.7256], ["Ti", 0.0959, 0.6174, 0.733], ["O", 0.2477, 0.766, 0.714], ["O", 0.7214, 0.7697, 0.8633], ["O", 0.7184, 0.7078, 0.6755], ["O", 0.8383, 0.6544, 0.9626], ["O", 0.2593, 0.4589, 0.674], ["O", 0.1996, 0.0695, 0.6948], ["Ti", 0.771, 0.1018, 0.8954], ["O", 0.9965, 0.9951, 0.6206], ["O", 0.8389, 0.1306, 0.724], ["O", 0.8391, 0.7316, 0.7324], ["O", 0.6705, 0.3725, 0.6178], ["Ta", 0.4856, 0.5672, 0.7922], ["O", 0.1021, 0.5984, 0.8172], ["Ti", 0.7689, 0.5769, 0.7523], ["O", 0.6566, 0.1485, 0.9173], ["Ta", 0.9848, 0.6676, 0.9411], ["O", 0.1873, 0.3356, 0.62], ["O", 0.9977, 0.6682, 0.7078], ["O", 0.5396, 0.5276, 0.9616], ["Ta", 0.2594, 0.5077, 0.855], ["O", 0.8381, 0.9664, 0.6712], ["Ta", 0.1654, 0.8844, 0.6978], ["Ti", 0.3305, 0.4728, 0.6374], ["O", 0.6048, 0.9284, 0.8792], ["O", 0.4344, 0.7135, 0.8526], ["O", 0.3291, 0.9465, 0.6751], ["Ta", 0.2415, 0.2651, 0.6924], ["O", 0.6418, 0.0136, 0.768], ["O", 0.768, 0.4698, 0.8168], ["O", 0.8557, 0.2926, 0.6735], ["O", 0.5874, 0.2155, 0.6578], ["Ta", 0.0837, 0.0142, 0.8343], ["Ti", 0.7636, 0.9862, 0.7469], ["Ti", 0.4158, 0.768, 0.8905], ["O", 0.3076, 0.5317, 0.8155], ["Ta", 0.6575, 0.49, 0.9343], ["O", 0.1606, 0.676, 0.7683], ["Ti", 0.7923, 0.3291, 0.6415], ["Ti", 0.9171, 0.2278, 0.8331], ["O", 0.4517, 0.7227, 0.6818], ["O", 0.8575, 0.9842, 0.9025], ["O", 0.9894, 0.8793, 0.861], ["O", 0.3809, 0.1173, 0.9041], ["O", 0.3888, 0.6351, 0.7701], ["O", 0.513, 0.3877, 0.9108], ["O", 0.5526, 0.1753, 0.8072]]}, "definitions": "The barrier for holes is the channel's valence edge less the insulator's, and that for electrons is the insulator's conduction edge less the channel's. By our own rule, the glass's valence edge passes over one filled level for every 20 anions, which in oxides usually puts it 0.2 to 0.7 eV under the highest, and with nitrogen can put it further. Its conduction edge passes over up to as many empty levels that are spread over fewer than ten atoms.", "run_times": ["r²SCAN and HSE06 on the channel's crystal (4 atoms): 11 s on 16 vCPUs (Intel Xeon).", "melt, quench and vibrations of the glass with PET-MAD, 6 runs (96 atoms): 2,387 to 5,076 s each on 4 vCPUs (AMD EPYC).", "r²SCAN relaxation of the glass in the DFT code, 6 runs (96 atoms): 138 to 1,057 s each on 16 vCPUs (AMD EPYC, Intel Xeon).", "levels of the glass in the DFT code, once with HSE06 and twice with dielectric-dependent PBE0, 6 runs (96 atoms): 223 to 655 s each on 16 vCPUs (AMD EPYC, Intel Xeon).", "melt and quench of the insulator on the channel with PET-MAD, 10 runs (289 atoms): 790 to 1,932 s each on 16 vCPUs (AMD EPYC, Intel Xeon).", "r²SCAN relaxation of the stack in the DFT code, 10 runs (379 atoms): 419 to 1,369 s each on 16 vCPUs (AMD EPYC, Intel Xeon)."]}